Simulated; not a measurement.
{"formula": "Sn3Se2S2", "space_group": "C2/m", "property": "Mössbauer parameters", "of": {"nucleus": "119Sn"}, "method": {"name": "r²SCAN+rVV10", "program": "dft", "known_error": "In our tests its isomer shifts missed 27 measured ones by 0.12 mm/s on average, and its splittings were typically a quarter off, and too large for tin(II)."}, "notes": ["The parameters are for atoms at rest. Velocities are for the γ ray of 23.87 keV. The splitting has the sign of eQVzz, for the excited level's tabulated quadrupole moment Q of −132 mb (Stone, IAEA, INDC(NDS)-0833, 2021). A site's number counts its element's sites in the structure's order.", "The isomer shift is against CaSnO₃ or SnO₂, from the density at the nucleus by a straight line that is fitted to the measured shifts of 27 sites. How well it ranks similar crystals hasn't been tested.", "Spin–orbit coupling is left out, which can move the gradients at and beside Sn. In our tests it moved some heavy elements' by next to nothing, and Bi's in Bi₂Se₃ by over half."], "caution": "The crystal's structure or ground state is in some doubt; see the notes after the results.", "structure": {"cell": {"a": 12.36, "b": 3.861, "c": 9.126, "beta": 116.39}, "sites": [["Sn", "2a", 0, 0, 0], ["Sn", "4i", 0.206, 0, 0.7266], ["Se", "4i", 0.1508, 0, 0.3156], ["S", "4i", 0.3713, 0, 0.0372]], "relaxed_in": "r²SCAN+rVV10", "starting_structure": "a calculated one from the Alexandria database"}, "values": {"sites": {"Sn1": {"isomer_shift_mm_per_s": 1.3, "quadrupole_splitting_mm_per_s": 0.59, "Vzz_1e21_V_per_m2": -6.88, "asymmetry": 0.48, "Vzz_axis": "towards a neighbouring Se"}, "Sn2": {"isomer_shift_mm_per_s": 3.35, "quadrupole_splitting_mm_per_s": 1.34, "Vzz_1e21_V_per_m2": -15.8, "asymmetry": 0.38, "Vzz_axis": "at 50° to its shortest bond (to S)"}}, "mean_isomer_shift_mm_per_s": 2.66}, "ground_state": {"method": "r²SCAN+rVV10", "program": "dft", "energy_above_hull_meV_per_atom": 44, "magnetic_order": "none"}, "notes_on_the_results": {"notes": ["By Löwdin's projections, Sn1's valence shell holds 1.23 s and 2.00 p electrons, of which the p orbital along the axis of Vzz holds 0.70 electrons, and the two across it 0.65 each on average; Sn2's valence shell holds 1.83 s and 1.78 p electrons, of which the p orbital along the axis of Vzz holds 0.73 electrons, and the two across it 0.52 each on average. These counts move charge from anions to cations, so they compare only between sites with like neighbours, and to about 0.03 electron. In our tests such counts followed large changes of a gradient, but not always those of about 10%. In a few test crystals an s electron was worth about +3.6 mm/s of shift, and a p electron −0.4.", "The remaining notes are on the crystal's structure and ground state.", "The crystal's relaxation began in space group P-1 with 7 atoms in the primitive cell, and ended within 0.03 Å of the higher symmetry of space group C2/m.", "At its size, the gap in r²SCAN+rVV10 is typically 20 to 40% too narrow, by our tests, and can be under half the real one."]}, "run_times": {"this_property": ["r²SCAN+rVV10 single point with electric field gradients (7 atoms, 240 k-points): 10 s on 16 vCPUs (AMD EPYC).", "r²SCAN+rVV10 single point (7 atoms, 240 k-points): 12 s on 16 vCPUs (AMD EPYC).", "Together these used 5.9 vCPU-minutes."]}}